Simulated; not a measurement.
{"material": "amorphous Hf₁O₁.₂₂N₀.₅₂ on SiGe", "family": "amorphous insulators on silicon, germanium and other cubic channels", "design": {"channel": "SiGe", "host": "Hf", "guest": null, "share": 0.2, "nitrogen": 0.3}, "what": "one periodic stack of amorphous Hf₁O₁.₂₂N₀.₅₂ and SiGe(001), with two interfaces", "formula": "Hf45Ge44N28O64Si44", "method": "A stack is periodic, with two abrupt interfaces on SiGe(001), and has no native oxide, interlayer, hydrogen or fixed charge. The insulator has just enough extra anions to take the electrons of the faces' cut bonds. The channel is an unstrained, ordered cell of eight atoms, and not a random alloy. The insulator was melted and quenched between the faces by the learned potential PET-MAD, with every mass set to 25 u, under restraints that keep the channel whole, its back bonds free of anions, the anions apart and the film unpolarised. Then r²SCAN relaxed it for up to about eight steps at one k-point, with the channel's inner planes held, and lined up the two sides by the potentials at their atoms. The insulator's edges are medians over 6 cells of the glass alone, which PET-MAD quenched and r²SCAN relaxed. They are from PBE0 with 1/ε∞ of exact exchange, in one snapshot of PET-MAD's zero-point and 300 K vibrations. The channel's edges are HSE06's at r²SCAN's lattice, with the valence edge raised as spin–orbit coupling raises r²SCAN's. The code is our DFT code, but for the channel's lattice and spin–orbit shift and the glass's ε∞, which are VASP's.", "check_against_measurements": {"summary": "This method failed its check, against internal photoemission from one group on 12 channels and photoemission from seven groups on silicon. Between channels, a change in the insulator's conduction edge over the channel's valence edge was 0.68 eV off (root mean square), where 0.5 was allowed and predicting no change gives 0.70. A change of insulator was 0.69 eV off for electrons, against 0.64, and 0.87 for holes, against 0.92. Without silica, both were about twice as far off as predicting no change. Against internal photoemission, the conduction edges of insulators other than silica lay 0.5 eV too low on silicon, on average, and 0.5 eV too high on germanium. Barriers for holes were 0.7 eV too high on average, and Al₂O₃'s and HfO₂'s on silicon 0.9 to 2.3 eV too high. Nine of the alloy channels weren't compared, SiGe among them. The channel's gap, which the barrier for electrons subtracts, is unchecked, as are the density, the permittivity and the bonds.", "properties": {}}, "caveats": ["The potential feels no long-range field, and it sets where the ions near the interface end up, and so the interface's dipole. Melting eight pairs again in r²SCAN moved their mean barriers by up to 0.7 eV, and the standard errors leave that out.", "A stack has a gap if r²SCAN gives it over 0.3 eV at its one k-point. The others are averaged in, and the mean is unsound if they are the majority.", "By our own rule, a cell is partly crystallised if its cations' strongest Bragg peak is over half a perfect crystal's. Glassy ones have 0.15 to 0.4 of it, and some lie between.", "The hybrid's gaps of these glasses can miss those of real films by about 2 eV either way. Silica's is 9.9 eV against a measured 8.9 (Afanas'ev and Stesmans, 2000)."], "this_stack": {"electron_barrier_ev": 1.602, "hole_barrier_ev": 1.821, "r2scan_gap_at_one_k_point_ev": 0.18}, "mean_of_all_stacks": {"electron_barrier_ev": 1.677, "hole_barrier_ev": 1.75, "percent_with_a_gap": 50.0}, "partly_crystallised": false, "strongest_bragg_peak_of_the_cations": 0.237, "mean_atom_of_the_channel_faces": {"bonds_to_insulator_anions": 1.812, "bonds_to_insulator_cations": 0.062, "bonds_along_the_face": 0.0, "share_with_under_four_bonds": 0.125}, "largest_force_left_ev_angstrom": 1.492, "quench_ps": 13.8, "structure_from_learned_potential": {"lattice_angstrom": [[11.106, 0.0, 0.0], [0.0, 11.106, 0.0], [0.0, 0.0, 30.076]], "sites_fractional": [["Si", 0.0402, 0.0394, 0.4646], ["Ge", 0.2503, 0.2415, 0.4486], ["Si", 0.0046, 0.4555, 0.4646], ["Ge", 0.2453, 0.7641, 0.473], ["Si", 0.4824, 0.965, 0.4633], ["Ge", 0.7681, 0.2715, 0.4733], ["Si", 0.4439, 0.4718, 0.4634], ["Ge", 0.7519, 0.7315, 0.4611], ["Si", 0.1175, 0.3667, 0.4072], ["Ge", 0.397, 0.1153, 0.4133], ["Si", 0.1242, 0.878, 0.4189], ["Ge", 0.364, 0.6323, 0.4173], ["Si", 0.6183, 0.38, 0.4239], ["Ge", 0.8746, 0.1264, 0.4198], ["Si", 0.617, 0.8582, 0.4156], ["Ge", 0.892, 0.608, 0.4193], ["Si", 0.9923, 0.241, 0.3672], ["Ge", 0.2485, 1.0, 0.3701], ["Si", 0.0037, 0.7483, 0.3724], ["Ge", 0.245, 0.5026, 0.3683], ["Si", 0.5122, 0.2538, 0.3709], ["Ge", 0.7439, 0.9978, 0.3727], ["Si", 0.4978, 0.7414, 0.3687], ["Ge", 0.7451, 0.5004, 0.3728], ["Si", 0.1223, 0.125, 0.3231], ["Ge", 0.3778, 0.375, 0.3231], ["Si", 0.1223, 0.625, 0.3231], ["Ge", 0.3778, 0.875, 0.3231], ["Si", 0.6223, 0.125, 0.3231], ["Ge", 0.8778, 0.375, 0.3231], ["Si", 0.6223, 0.625, 0.3231], ["Ge", 0.8778, 0.875, 0.3231], ["Si", 0.0027, 0.0, 0.277], ["Ge", 0.2472, 0.25, 0.277], ["Si", 0.0027, 0.5, 0.277], ["Ge", 0.2472, 0.75, 0.277], ["Si", 0.5027, 0.0, 0.277], ["Ge", 0.7472, 0.25, 0.277], ["Si", 0.5027, 0.5, 0.277], ["Ge", 0.7472, 0.75, 0.277], ["Si", 0.1223, 0.375, 0.2308], ["Ge", 0.3778, 0.125, 0.2308], ["Si", 0.1223, 0.875, 0.2308], ["Ge", 0.3778, 0.625, 0.2308], ["Si", 0.6223, 0.375, 0.2308], ["Ge", 0.8778, 0.125, 0.2308], ["Si", 0.6223, 0.875, 0.2308], ["Ge", 0.8778, 0.625, 0.2308], ["Si", 0.0027, 0.25, 0.1846], ["Ge", 0.2472, 0.0, 0.1846], ["Si", 0.0027, 0.75, 0.1846], ["Ge", 0.2472, 0.5, 0.1846], ["Si", 0.5027, 0.25, 0.1846], ["Ge", 0.7472, 0.0, 0.1846], ["Si", 0.5027, 0.75, 0.1846], ["Ge", 0.7472, 0.5, 0.1846], ["Si", 0.1223, 0.125, 0.1385], ["Ge", 0.3778, 0.375, 0.1385], ["Si", 0.1223, 0.625, 0.1385], ["Ge", 0.3778, 0.875, 0.1385], ["Si", 0.6223, 0.125, 0.1385], ["Ge", 0.8778, 0.375, 0.1385], ["Si", 0.6223, 0.625, 0.1385], ["Ge", 0.8778, 0.875, 0.1385], ["Si", 0.0047, 0.001, 0.0904], ["Ge", 0.2494, 0.2468, 0.0881], ["Si", 0.01, 0.4917, 0.0956], ["Ge", 0.2507, 0.7446, 0.0912], ["Si", 0.5058, 0.9981, 0.096], ["Ge", 0.7538, 0.2434, 0.0916], ["Si", 0.5028, 0.4989, 0.091], ["Ge", 0.7492, 0.7485, 0.0906], ["Si", 0.1159, 0.377, 0.0431], ["Ge", 0.393, 0.1155, 0.0469], ["Si", 0.1214, 0.8683, 0.0461], ["Ge", 0.3832, 0.6232, 0.0418], ["Si", 0.6261, 0.3703, 0.0482], ["Ge", 0.8782, 0.1179, 0.0415], ["Si", 0.6296, 0.8924, 0.0482], ["Ge", 0.8802, 0.6039, 0.0511], ["Si", 0.9729, 0.2732, 0.9961], ["Ge", 0.2787, 0.9701, 0.0019], ["Si", 0.0098, 0.7196, 0.0057], ["Ge", 0.2183, 0.5263, 0.9951], ["Si", 0.5344, 0.2235, 0.0006], ["Ge", 0.7323, 0.0209, 0.9888], ["Si", 0.5015, 0.7772, 0.0037], ["Ge", 0.7541, 0.4874, 0.9991], ["O", 0.7266, 0.1418, 0.7151], ["O", 0.6045, 0.4766, 0.5852], ["O", 0.9292, 0.9877, 0.8804], ["O", 0.5071, 0.9684, 0.8996], ["Hf", 0.4605, 0.495, 0.6399], ["Hf", 0.1082, 0.3369, 0.8928], ["Hf", 0.3784, 0.6626, 0.826], ["Hf", 0.5817, 0.622, 0.5488], ["O", 0.5037, 0.3683, 0.6829], ["N", 0.6879, 0.2402, 0.5249], ["N", 0.9097, 0.2269, 0.7794], ["Hf", 0.2514, 0.9691, 0.8047], ["Hf", 0.2674, 0.0205, 0.541], ["O", 0.6438, 0.8891, 0.6894], ["O", 0.7229, 0.1508, 0.8693], ["O", 0.1096, 0.5176, 0.4949], ["Hf", 0.7065, 0.0601, 0.6539], ["Hf", 0.572, 0.6323, 0.7414], ["N", 0.9706, 0.0349, 0.5155], ["N", 0.164, 0.9442, 0.8664], ["O", 0.0351, 0.1823, 0.8676], ["N", 0.901, 0.7143, 0.8187], ["N", 0.8188, 0.4176, 0.6344], ["N", 0.6384, 0.2011, 0.6177], ["O", 0.4972, 0.5332, 0.788], ["Hf", 0.8845, 0.5201, 0.8605], ["O", 0.233, 0.4638, 0.9379], ["N", 0.1161, 0.6449, 0.9765], ["N", 0.6682, 0.7651, 0.7732], ["O", 0.4532, 0.5318, 0.9508], ["Hf", 0.7325, 0.2804, 0.9196], ["O", 0.9073, 0.2562, 0.5813], ["O", 0.9698, 0.4738, 0.7982], ["N", 0.1983, 0.3367, 0.7236], ["O", 0.5979, 0.7287, 0.9679], ["O", 0.509, 0.0762, 0.6905], ["O", 0.7262, 0.517, 0.7282], ["N", 0.1606, 0.1342, 0.4841], ["N", 0.1294, 0.8277, 0.7803], ["Hf", 0.966, 0.7783, 0.6633], ["N", 0.3058, 0.5749, 0.6606], ["O", 0.1234, 0.3468, 0.6357], ["Hf", 0.8644, 0.8663, 0.9282], ["O", 0.9834, 0.8894, 0.6066], ["N", 0.9485, 0.3948, 0.7125], ["O", 0.5722, 0.0069, 0.7889], ["O", 0.317, 0.7274, 0.9055], ["Hf", 0.8506, 0.5426, 0.6789], ["N", 0.6133, 0.404, 0.9025], ["O", 0.1746, 0.6102, 0.7354], ["N", 0.409, 0.232, 0.7626], ["O", 0.5656, 0.6234, 0.6732], ["O", 0.5721, 0.0049, 0.5021], ["Hf", 0.7119, 0.7281, 0.8405], ["O", 0.8884, 0.7574, 0.9792], ["O", 0.0388, 0.5068, 0.8945], ["O", 0.5018, 0.2468, 0.8521], ["Hf", 0.0202, 0.2189, 0.5334], ["O", 0.8312, 0.8097, 0.5025], ["N", 0.3955, 0.1199, 0.5689], ["N", 0.9214, 0.3432, 0.4896], ["O", 0.5492, 0.6524, 0.8643], ["O", 0.57, 0.9581, 0.6102], ["Hf", 0.6039, 0.5889, 0.9257], ["O", 0.7611, 0.0176, 0.5809], ["O", 0.984, 0.9741, 0.9605], ["O", 0.3567, 0.9132, 0.4881], ["Hf", 0.3244, 0.2532, 0.824], ["Hf", 0.2598, 0.2523, 0.6025], ["Hf", 0.5712, 0.4101, 0.8302], ["O", 0.9363, 0.6854, 0.728], ["Hf", 0.6085, 0.7744, 0.6374], ["O", 0.3623, 0.0778, 0.8423], ["O", 0.1671, 0.3267, 0.5471], ["O", 0.3722, 0.8447, 0.8323], ["Hf", 0.2512, 0.7917, 0.7266], ["Hf", 0.1521, 0.6538, 0.9032], ["N", 0.1952, 0.6302, 0.8351], ["Hf", 0.598, 0.0994, 0.5585], ["Hf", 0.5508, 0.0694, 0.8498], ["N", 0.8993, 0.9772, 0.7919], ["O", 0.3369, 0.3691, 0.4773], ["O", 0.0214, 0.5957, 0.6556], ["O", 0.1821, 0.1493, 0.7872], ["O", 0.461, 0.6791, 0.5968], ["O", 0.6808, 0.7474, 0.5766], ["O", 0.0083, 0.7671, 0.8987], ["N", 0.1538, 0.8256, 0.6683], ["Hf", 0.8829, 0.1248, 0.8353], ["Hf", 0.815, 0.3932, 0.7654], ["O", 0.3958, 0.8611, 0.9817], ["O", 0.8877, 0.1312, 0.6574], ["Hf", 0.0662, 0.6421, 0.7855], ["Hf", 0.9107, 0.082, 0.7273], ["Hf", 0.8401, 0.8197, 0.7557], ["O", 0.7929, 0.7071, 0.6528], ["N", 0.419, 0.7373, 0.753], ["Hf", 0.0749, 0.3195, 0.7712], ["O", 0.3547, 0.4048, 0.5912], ["Hf", 0.1579, 0.4873, 0.684], ["Hf", 0.2671, 0.1604, 0.7232], ["O", 0.0844, 0.0897, 0.7035], ["O", 0.6538, 0.6277, 0.4885], ["Hf", 0.724, 0.3313, 0.5857], ["N", 0.3223, 0.9673, 0.7401], ["O", 0.4315, 0.5393, 0.5132], ["N", 0.2462, 0.0155, 0.9469], ["N", 0.2741, 0.1261, 0.6539], ["Hf", 0.9494, 0.2991, 0.6484], ["O", 0.0512, 0.2351, 0.9518], ["O", 0.6501, 0.3129, 0.7774], ["O", 0.2701, 0.2635, 0.8946], ["O", 0.4166, 0.8347, 0.6632], ["Hf", 0.0873, 0.0545, 0.9171], ["Hf", 0.8766, 0.9149, 0.5523], ["Hf", 0.011, 0.8671, 0.837], ["N", 0.8888, 0.9153, 0.6995], ["Hf", 0.2528, 0.4886, 0.5369], ["Hf", 0.5555, 0.2372, 0.7236], ["O", 0.435, 0.2772, 0.9676], ["Hf", 0.4027, 0.3865, 0.9175], ["O", 0.134, 0.1154, 0.5806], ["O", 0.7318, 0.8629, 0.8793], ["O", 0.8691, 0.3481, 0.8816], ["Hf", 0.2865, 0.7308, 0.6209], ["Hf", 0.406, 0.0038, 0.6341], ["N", 0.6539, 0.1649, 0.9721], ["O", 0.2182, 0.6294, 0.5723], ["Hf", 0.5086, 0.9135, 0.7381], ["O", 0.7371, 0.4973, 0.8195], ["O", 0.3941, 0.4449, 0.8517], ["O", 0.8534, 0.3509, 0.9766], ["O", 0.7764, 0.6248, 0.8965], ["N", 0.2669, 0.9148, 0.5954], ["Hf", 0.1239, 0.9989, 0.6409], ["O", 0.1655, 0.3596, 0.8275], ["Hf", 0.3397, 0.9063, 0.9006]]}, "structure_after_r2scan": {"lattice_angstrom": [[11.106, 0.0, 0.0], [0.0, 11.106, 0.0], [0.0, 0.0, 30.076]], "sites_fractional": [["Si", 0.0398, 0.0437, 0.4652], ["Ge", 0.2508, 0.2464, 0.4468], ["Si", 0.0103, 0.4644, 0.4623], ["Ge", 0.2507, 0.7697, 0.4732], ["Si", 0.4871, 0.9758, 0.4606], ["Ge", 0.7739, 0.2842, 0.4728], ["Si", 0.4461, 0.4752, 0.4624], ["Ge", 0.7539, 0.7382, 0.4586], ["Si", 0.1192, 0.3712, 0.4058], ["Ge", 0.3965, 0.1207, 0.4114], ["Si", 0.1253, 0.8807, 0.4179], ["Ge", 0.3635, 0.6362, 0.4163], ["Si", 0.621, 0.3836, 0.4217], ["Ge", 0.8749, 0.129, 0.4185], ["Si", 0.6185, 0.8627, 0.4146], ["Ge", 0.8944, 0.6139, 0.4181], ["Si", 0.9946, 0.2427, 0.3671], ["Ge", 0.2487, 0.0013, 0.3699], ["Si", 0.0059, 0.7515, 0.3716], ["Ge", 0.2479, 0.5045, 0.3677], ["Si", 0.5137, 0.2567, 0.3699], ["Ge", 0.7451, 0.9998, 0.3719], ["Si", 0.4993, 0.7431, 0.3688], ["Ge", 0.7489, 0.5031, 0.3722], ["Si", 0.1223, 0.125, 0.3231], ["Ge", 0.3778, 0.375, 0.3231], ["Si", 0.1223, 0.625, 0.3231], ["Ge", 0.3778, 0.875, 0.3231], ["Si", 0.6223, 0.125, 0.3231], ["Ge", 0.8778, 0.375, 0.3231], ["Si", 0.6223, 0.625, 0.3231], ["Ge", 0.8778, 0.875, 0.3231], ["Si", 0.0027, 0.0, 0.277], ["Ge", 0.2472, 0.25, 0.277], ["Si", 0.0027, 0.5, 0.277], ["Ge", 0.2472, 0.75, 0.277], ["Si", 0.5027, 0.0, 0.277], ["Ge", 0.7472, 0.25, 0.277], ["Si", 0.5027, 0.5, 0.277], ["Ge", 0.7472, 0.75, 0.277], ["Si", 0.1223, 0.375, 0.2308], ["Ge", 0.3778, 0.125, 0.2308], ["Si", 0.1223, 0.875, 0.2308], ["Ge", 0.3778, 0.625, 0.2308], ["Si", 0.6223, 0.375, 0.2308], ["Ge", 0.8778, 0.125, 0.2308], ["Si", 0.6223, 0.875, 0.2308], ["Ge", 0.8778, 0.625, 0.2308], ["Si", 0.0027, 0.25, 0.1846], ["Ge", 0.2472, 0.0, 0.1846], ["Si", 0.0027, 0.75, 0.1846], ["Ge", 0.2472, 0.5, 0.1846], ["Si", 0.5027, 0.25, 0.1846], ["Ge", 0.7472, 0.0, 0.1846], ["Si", 0.5027, 0.75, 0.1846], ["Ge", 0.7472, 0.5, 0.1846], ["Si", 0.1223, 0.125, 0.1385], ["Ge", 0.3778, 0.375, 0.1385], ["Si", 0.1223, 0.625, 0.1385], ["Ge", 0.3778, 0.875, 0.1385], ["Si", 0.6223, 0.125, 0.1385], ["Ge", 0.8778, 0.375, 0.1385], ["Si", 0.6223, 0.625, 0.1385], ["Ge", 0.8778, 0.875, 0.1385], ["Si", 0.0088, 0.9978, 0.0932], ["Ge", 0.2516, 0.2455, 0.0884], ["Si", 0.0086, 0.4932, 0.0955], ["Ge", 0.2522, 0.7429, 0.0918], ["Si", 0.5069, 0.9985, 0.0945], ["Ge", 0.7491, 0.2486, 0.0932], ["Si", 0.5028, 0.4988, 0.0904], ["Ge", 0.7494, 0.7475, 0.0915], ["Si", 0.1209, 0.3808, 0.0439], ["Ge", 0.3916, 0.1149, 0.0445], ["Si", 0.1194, 0.865, 0.048], ["Ge", 0.3872, 0.6275, 0.0407], ["Si", 0.6233, 0.3687, 0.0464], ["Ge", 0.8968, 0.1348, 0.0489], ["Si", 0.6325, 0.8879, 0.0466], ["Ge", 0.8775, 0.6049, 0.0514], ["Si", 0.9786, 0.2808, 0.9978], ["Ge", 0.2704, 0.9669, 0.0034], ["Si", 0.0046, 0.7224, 0.0066], ["Ge", 0.2184, 0.5328, 0.9974], ["Si", 0.5397, 0.217, 0.9988], ["Ge", 0.7505, 0.0412, 0.0042], ["Si", 0.4998, 0.7821, 0.0002], ["Ge", 0.7558, 0.486, 0.9996], ["O", 0.7169, 0.1578, 0.7131], ["O", 0.6144, 0.4896, 0.5841], ["O", 0.917, 0.9751, 0.8778], ["O", 0.4839, 0.9861, 0.8993], ["Hf", 0.4657, 0.5092, 0.6357], ["Hf", 0.1018, 0.3319, 0.8947], ["Hf", 0.3629, 0.6584, 0.8357], ["Hf", 0.5879, 0.6328, 0.5468], ["O", 0.5085, 0.3846, 0.6803], ["N", 0.6971, 0.2544, 0.5243], ["N", 0.8978, 0.2323, 0.7812], ["Hf", 0.2483, 0.9702, 0.8051], ["Hf", 0.2715, 0.032, 0.5363], ["O", 0.6435, 0.9073, 0.6853], ["O", 0.7138, 0.1558, 0.8694], ["O", 0.1159, 0.526, 0.492], ["Hf", 0.7045, 0.0749, 0.6508], ["Hf", 0.5638, 0.6426, 0.7393], ["N", 0.969, 0.0423, 0.5152], ["N", 0.1583, 0.9496, 0.8665], ["O", 0.0221, 0.1772, 0.8712], ["N", 0.8963, 0.7171, 0.8183], ["N", 0.8264, 0.4188, 0.6372], ["N", 0.6353, 0.2153, 0.615], ["O", 0.4834, 0.5542, 0.7886], ["Hf", 0.8875, 0.5302, 0.8606], ["O", 0.2335, 0.4687, 0.9402], ["N", 0.1161, 0.6515, 0.9782], ["N", 0.6652, 0.7722, 0.771], ["O", 0.4618, 0.5272, 0.9551], ["Hf", 0.7336, 0.2855, 0.9188], ["O", 0.916, 0.2685, 0.582], ["O", 0.9643, 0.4776, 0.7986], ["N", 0.2153, 0.3434, 0.728], ["O", 0.5942, 0.7388, 0.9628], ["O", 0.4946, 0.0916, 0.6891], ["O", 0.7318, 0.5274, 0.7279], ["N", 0.1593, 0.1396, 0.4813], ["N", 0.1267, 0.8309, 0.7788], ["Hf", 0.966, 0.7881, 0.6628], ["N", 0.3099, 0.5865, 0.6576], ["O", 0.1328, 0.3549, 0.6378], ["Hf", 0.8512, 0.8396, 0.921], ["O", 0.9792, 0.8937, 0.6042], ["N", 0.9631, 0.3986, 0.7141], ["O", 0.565, 0.0228, 0.788], ["O", 0.3182, 0.7164, 0.903], ["Hf", 0.8561, 0.5508, 0.679], ["N", 0.6089, 0.4027, 0.9008], ["O", 0.1816, 0.618, 0.7352], ["N", 0.3753, 0.2667, 0.7544], ["O", 0.5692, 0.6351, 0.6702], ["O", 0.577, 0.024, 0.4978], ["Hf", 0.7014, 0.7259, 0.8375], ["O", 0.8858, 0.7591, 0.9785], ["O", 0.034, 0.5024, 0.8982], ["O", 0.4925, 0.2612, 0.8436], ["Hf", 0.0201, 0.2277, 0.5329], ["O", 0.8353, 0.8182, 0.4988], ["N", 0.3959, 0.13, 0.5664], ["N", 0.9262, 0.3528, 0.4869], ["O", 0.5528, 0.6384, 0.8654], ["O", 0.5716, 0.9751, 0.6065], ["Hf", 0.6105, 0.5847, 0.9281], ["O", 0.7627, 0.0317, 0.5779], ["O", 0.9204, 0.9838, 0.9582], ["O", 0.3637, 0.9217, 0.4857], ["Hf", 0.3104, 0.2613, 0.8224], ["Hf", 0.26, 0.2616, 0.6004], ["Hf", 0.5616, 0.4299, 0.8305], ["O", 0.9395, 0.6926, 0.7272], ["Hf", 0.6082, 0.7877, 0.6352], ["O", 0.3587, 0.0905, 0.8353], ["O", 0.1673, 0.3361, 0.5459], ["O", 0.3644, 0.8434, 0.833], ["Hf", 0.2505, 0.7991, 0.724], ["Hf", 0.1471, 0.6465, 0.9065], ["N", 0.1803, 0.6317, 0.8368], ["Hf", 0.5989, 0.1136, 0.5561], ["Hf", 0.5413, 0.0816, 0.8492], ["N", 0.8951, 0.9813, 0.7904], ["O", 0.3398, 0.3728, 0.4753], ["O", 0.0285, 0.6039, 0.6561], ["O", 0.1728, 0.1518, 0.787], ["O", 0.4625, 0.6852, 0.5928], ["O", 0.6837, 0.7627, 0.5743], ["O", 0.0084, 0.7651, 0.8988], ["N", 0.157, 0.8366, 0.6648], ["Hf", 0.8736, 0.1226, 0.8356], ["Hf", 0.8066, 0.4017, 0.767], ["O", 0.3897, 0.8624, 0.979], ["O", 0.8802, 0.1379, 0.6562], ["Hf", 0.0639, 0.6434, 0.7831], ["Hf", 0.8987, 0.091, 0.7272], ["Hf", 0.839, 0.8254, 0.7548], ["O", 0.7978, 0.7127, 0.6514], ["N", 0.4266, 0.7596, 0.7405], ["Hf", 0.0661, 0.315, 0.7716], ["O", 0.358, 0.4128, 0.5892], ["Hf", 0.1663, 0.5014, 0.6824], ["Hf", 0.252, 0.1479, 0.7188], ["O", 0.0699, 0.1258, 0.7049], ["O", 0.6568, 0.6349, 0.4861], ["Hf", 0.7316, 0.3435, 0.5863], ["N", 0.3176, 0.9764, 0.7393], ["O", 0.4376, 0.5437, 0.5115], ["N", 0.2164, 0.9972, 0.949], ["N", 0.2642, 0.1275, 0.6503], ["Hf", 0.9578, 0.3005, 0.6504], ["O", 0.049, 0.2278, 0.9539], ["O", 0.6337, 0.3337, 0.7744], ["O", 0.2677, 0.2696, 0.8935], ["O", 0.4207, 0.8461, 0.6544], ["Hf", 0.0594, 0.0456, 0.9196], ["Hf", 0.8709, 0.9205, 0.5506], ["Hf", 0.0116, 0.8665, 0.8352], ["N", 0.8899, 0.9229, 0.6993], ["Hf", 0.2572, 0.4952, 0.5353], ["Hf", 0.5454, 0.2534, 0.7207], ["O", 0.4489, 0.2596, 0.9605], ["Hf", 0.4021, 0.3895, 0.9192], ["O", 0.1371, 0.1253, 0.576], ["O", 0.7106, 0.8619, 0.8767], ["O", 0.8634, 0.3554, 0.8809], ["Hf", 0.2882, 0.7422, 0.6168], ["Hf", 0.4061, 0.0162, 0.6298], ["N", 0.6692, 0.1586, 0.9743], ["O", 0.2202, 0.6368, 0.5693], ["Hf", 0.5088, 0.9278, 0.7352], ["O", 0.734, 0.5062, 0.8211], ["O", 0.3851, 0.4616, 0.8554], ["O", 0.8586, 0.3522, 0.9773], ["O", 0.7824, 0.6406, 0.8979], ["N", 0.2628, 0.9235, 0.5897], ["Hf", 0.1252, 0.9991, 0.6316], ["O", 0.1485, 0.3579, 0.8293], ["Hf", 0.3276, 0.904, 0.903]]}, "definitions": "The barrier for holes is the channel's valence edge less the insulator's, and that for electrons is the insulator's conduction edge less the channel's. By our own rule, the glass's valence edge passes over one filled level for every 20 anions, which in oxides usually puts it 0.2 to 0.7 eV under the highest, and with nitrogen can put it further. Its conduction edge passes over up to as many empty levels that are spread over fewer than ten atoms.", "run_times": ["r²SCAN and HSE06 on the channel's crystal in our DFT code (8 atoms): 40 s on 16 vCPUs (AMD EPYC).", "melt, quench and vibrations of the glass with PET-MAD, 6 runs (104 atoms): 945 to 2,884 s each on 4 vCPUs (AMD EPYC, Intel Xeon).", "r²SCAN relaxation of the glass in our DFT code, 6 runs (104 atoms): 218 to 362 s each on 16 vCPUs (AMD EPYC, Intel Xeon).", "levels of the glass in our DFT code, once with HSE06 and twice with dielectric-dependent PBE0, 6 runs (104 atoms): 527 to 971 s each on 16 vCPUs (AMD EPYC, Intel Xeon).", "melt and quench of the insulator on the channel with PET-MAD, 10 runs (225 atoms): 524 to 1,427 s each on 16 vCPUs (AMD EPYC, Intel Xeon).", "r²SCAN relaxation of the stack in our DFT code, 10 runs (225 atoms): 191 to 977 s each on 16 vCPUs (AMD EPYC, Intel Xeon)."]}